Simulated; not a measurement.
{"formula": "Ca3GeN", "space_group": "Pm-3m", "property": "plasma frequency and Fermi velocity", "method": {"name": "r²SCAN", "program": "The DFT code and BoltzTraP2 26.3.1", "known_error": "In our tests on 28 metals, its plasma frequencies missed the measured ones by 13% in the median and were mostly too high, most of all in the magnets Fe and FeSn, at 1.7 and 2.6 times the measured."}, "notes": ["BoltzTraP2 interpolated the bands from 85 irreducible k-points. The sums over the Fermi surface are at 300 K, without spin–orbit coupling. The plasma frequency is Drude's, unscreened. All electrons are taken to have one mean free path λ, which isn't calculated. Correlations that make electrons heavier are left out.", "These are the figures of the magnetic order that is given, and can change much with that order."], "caution": "The crystal's structure or ground state is in some doubt; see the notes after the results.", "values": {"plasma_frequency_eV": 2.92, "rms_fermi_velocity_1e5_m_per_s": 3.5, "resistivity_times_mean_free_path_1e-16_ohm_m2": 22.0, "spin_polarisation_of_current_percent": -30}, "structure": {"cell": {"a": 4.792}, "sites": [["Ca", "3c", 0, 0.5, 0.5], ["Ge", "1a", 0, 0, 0], ["N", "1b", 0.5, 0.5, 0.5]], "relaxed_in": "r²SCAN", "starting_structure": "a measured one from the Crystallography Open Database"}, "ground_state": {"method": "r²SCAN", "program": "dft", "energy_above_hull_meV_per_atom": 0, "magnetic_order": "ferromagnetic", "kind_of_order_is_decided_in_this_method": false}, "notes_on_the_results": {"notes": ["The mean plasma frequency is 1.72 eV for the majority spin and 2.35 eV for the minority spin, which add in squares. In these sums the two spins have 0.16 and 0.43 states per eV and atom, with root-mean-square velocities of 3.95 and 3.31 × 10⁵ m/s. With one relaxation time, the current's spin polarisation is 30%, in favour of the minority spin.", "The remaining notes are on the crystal's structure and ground state.", "The magnetic order is undecided, since the lowest states are too close to rank with confidence. DFT often gives a metal weak moments that the real one lacks, so this one's may not be real."]}, "run_times": {"this_property": ["r²SCAN single point with band energies, 2 runs (5 atoms, 864 k-points, spin-polarised): 9 s (bands at 40 k-points) and 14 s (bands at 85 k-points) on 4 vCPUs (AMD EPYC).", "r²SCAN single point with band energies (5 atoms, 864 k-points, bands at 320 k-points, spin-polarised): 8 s on 16 vCPUs (AMD EPYC).", "BoltzTraP2, band interpolation and Boltzmann transport, 2 runs (5 atoms, 6 bands): 7 s (40 irreducible k-points) and 7 s (85 irreducible k-points) on 4 vCPUs (Intel Xeon).", "Together these used 4.6 vCPU-minutes."]}}